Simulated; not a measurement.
{"formula": "HgInGaSe4", "space_group": "I-4", "property": "Bader charges", "method": {"name": "r²SCAN+rVV10, with Bader's analysis of the density", "program": "our DFT code", "known_error": "In our tests on over 100 crystals, our DFT code's and VASP's mean charges of an element differed by 0.01 e in the median, and by about 0.3 e at most, in perchlorates, where our DFT code's match a calculation with all the electrons."}, "notes": ["A Bader charge is not an oxidation state: in a salt it's usually smaller, and in an alloy it also counts how the atoms share the space.", "Our own script averages the atoms' charges, and gives any maximum of the density on a bond between two like atoms of a non-metal or metalloid to those atoms.", "The values leave out spin–orbit coupling.", "The remaining notes are on the crystal's structure and ground state.", "The gap in r²SCAN+rVV10 is typically 20 to 30% too narrow, by our tests.", "With spin–orbit coupling a gap in r²SCAN+rVV10 is usually too narrow, so it needn't be nearer the real one than the gap without."], "values": {"mean_charges_e": {"Hg": 0.4, "In": 1.12, "Ga": 1.06, "Se": -0.65}, "mean_basin_volumes_Å3": {"Hg": 26.1, "In": 20.8, "Ga": 14.6, "Se": 31.4}}, "structure": {"cell": {"a": 5.757, "c": 11.3}, "sites": [["Hg", "2a", 0, 0, 0], ["In", "2c", 0, 0.5, 0.25], ["Ga", "2b", 0, 0, 0.5], ["Se", "8g", 0.205, 0.2559, 0.6334]], "relaxed_in": "r²SCAN+rVV10", "starting_structure": "a calculated one from the Open Quantum Materials Database"}, "ground_state": {"method": "r²SCAN+rVV10", "program": "our DFT code", "energy_above_hull_meV_per_atom": 0, "magnetic_order": "none"}, "run_times": {"this_property": ["Our DFT code, r²SCAN+rVV10 single point with Bader charges (7 atoms, 200 k-points): 23 s on 4 vCPUs (AMD EPYC)."]}}